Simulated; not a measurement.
{"formula": "La3SbP", "space_group": "Pnma", "property": "plasma frequency and Fermi velocity", "method": {"name": "r²SCAN+rVV10", "program": "The DFT code and BoltzTraP2 26.3.1", "known_error": "In our tests on 28 metals, its plasma frequencies missed the measured ones by 13% in the median and were mostly too high, most of all in the magnets Fe and FeSn, at 1.7 and 2.6 times the measured."}, "notes": ["BoltzTraP2 interpolated the bands from 1120 irreducible k-points. The sums over the Fermi surface are at 300 K, without spin–orbit coupling. The plasma frequency is Drude's, unscreened. All electrons are taken to have one mean free path λ, which isn't calculated. Correlations that make electrons heavier are left out.", "These are the figures of the magnetic order that is given, and can change much with that order.", "The remaining notes are on the crystal's structure and ground state.", "r²SCAN+rVV10 can give a metal moments that are too large, or that the real one lacks, and can choose the wrong order."], "caution": "The crystal's structure or ground state is in some doubt; see the notes after the results.", "structure": {"cell": {"a": 8.823, "b": 4.417, "c": 15.713}, "sites": [["La", "4c", 0.0252, 0.25, 0.109], ["La", "4c", 0.1513, 0.25, 0.5167], ["La", "4c", 0.3088, 0.25, 0.7821], ["Sb", "4c", 0.4137, 0.25, 0.1771], ["P", "4c", 0.1759, 0.25, 0.9451]], "relaxed_in": "r²SCAN+rVV10", "starting_structure": "a calculated one from the Alexandria database"}, "values": {"plasma_frequency_eV": 1.54, "rms_fermi_velocity_1e5_m_per_s": 2.35, "resistivity_times_mean_free_path_1e-16_ohm_m2": 52.8, "lowest_plasma_frequency_eV": 1.07, "highest_plasma_frequency_eV": 1.83, "resistivity_times_mean_free_path_along_best_axis_1e-16_ohm_m2": 38.6, "resistivity_times_mean_free_path_along_worst_axis_1e-16_ohm_m2": 101, "spin_polarisation_of_current_percent": 17}, "ground_state": {"method": "r²SCAN+rVV10", "program": "dft", "energy_above_hull_meV_per_atom": 32, "magnetic_order": "ferromagnetic", "kind_of_order_is_decided_in_this_method": false}, "notes_on_the_results": {"notes": ["The plasma frequency is 1.83 eV along b, 1.62 along a and 1.07 along c, with a root mean square of 1.54.", "The resistivity times λ is 38.6 × 10⁻¹⁶ Ω m² along b, 47.7 along a and 101 along c, with a harmonic mean of 52.8.", "The mean plasma frequency is 1.18 eV for the majority spin and 1.00 eV for the minority spin, which add in squares. In these sums the two spins have 0.23 and 0.28 states per eV and atom, with root-mean-square velocities of 2.67 and 2.05 × 10⁵ m/s. With one relaxation time, the current's spin polarisation is 17%, in favour of the majority spin.", "The remaining notes are on the crystal's structure and ground state.", "The magnetic order is undecided, since a rougher run with opposed spins, which are slight within the atomic spheres, ended near or below parallel spins and wasn't followed up."]}, "run_times": {"this_property": ["r²SCAN+rVV10 single point with band energies, 11 runs (20 atoms, 144 k-points, spin-polarised): from 77 s (bands at 38 k-points) to 3.7 min (bands at 373 k-points) on 16 vCPUs (AMD EPYC), summing to 31 min.", "BoltzTraP2, band interpolation and Boltzmann transport, 5 runs (20 atoms, 23 bands): from 3 s (38 irreducible k-points) to 9 s (1,120 irreducible k-points) on 4 vCPUs (Intel Xeon), summing to 23 s.", "Together these used 8.4 vCPU-hours."]}}